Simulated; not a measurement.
{"formula": "Ba2CaPt4Sn3", "space_group": "P-4m2", "property": "Mössbauer parameters", "of": {"nucleus": "119Sn"}, "method": {"name": "r²SCAN", "program": "dft", "known_error": "In our tests its isomer shifts missed 27 measured ones by 0.12 mm/s on average, and its splittings were typically a quarter off, and too large for tin(II)."}, "notes": ["The parameters are for atoms at rest. Velocities are for the γ ray of 23.87 keV. The splitting has the sign of eQVzz, for the excited level's tabulated quadrupole moment Q of −132 mb (Stone, IAEA, INDC(NDS)-0833, 2021). A site's number counts its element's sites in the structure's order.", "The isomer shift is against CaSnO₃ or SnO₂, from the density at the nucleus by a straight line that is fitted to the measured shifts of 27 sites. How well it ranks similar crystals hasn't been tested.", "Spin–orbit coupling is left out, which can move the gradients at and beside Pt and Sn. In our tests it moved some heavy elements' by next to nothing, and Bi's in Bi₂Se₃ by over half."], "structure": {"cell": {"a": 4.745, "c": 11.086}, "sites": [["Ba", "2g", 0, 0.5, 0.2633], ["Ca", "1a", 0, 0, 0], ["Pt", "1c", 0.5, 0.5, 0.5], ["Pt", "1d", 0, 0, 0.5], ["Pt", "2g", 0, 0.5, 0.8595], ["Sn", "1b", 0.5, 0.5, 0], ["Sn", "2g", 0, 0.5, 0.6162]], "relaxed_in": "r²SCAN", "starting_structure": "a calculated one from the Alexandria database"}, "values": {"sites": {"Sn1": {"isomer_shift_mm_per_s": 1.77, "quadrupole_splitting_mm_per_s": -0.14, "Vzz_1e21_V_per_m2": 1.7, "asymmetry": 0, "Vzz_axis": "along c"}, "Sn2": {"isomer_shift_mm_per_s": 1.73, "quadrupole_splitting_mm_per_s": 0.22, "Vzz_1e21_V_per_m2": -2.61, "asymmetry": 0.1, "Vzz_axis": "along c (towards a neighbouring Pt)"}}, "mean_isomer_shift_mm_per_s": 1.74}, "ground_state": {"method": "r²SCAN", "program": "dft", "energy_above_hull_meV_per_atom": 69, "magnetic_order": "none"}, "notes_on_the_results": {"notes": ["By Löwdin's projections, Sn1's valence shell holds 1.41 s and 2.94 p electrons, of which the p orbital along the axis of Vzz holds 0.96 electrons, and the two across it 0.99 each on average; Sn2's valence shell holds 1.39 s and 2.74 p electrons, of which the p orbital along the axis of Vzz holds 0.93 electrons, and the two across it 0.91 each on average. These counts move charge from anions to cations, so they compare only between sites with like neighbours, and to about 0.03 electron. In our tests an imbalance of under 0.2 electron followed the gradient poorly. In a few test crystals an s electron was worth about +3.6 mm/s of shift, and a p electron −0.4."]}, "run_times": {"this_property": ["r²SCAN single point with electric field gradients, 2 runs (10 atoms): 17 s (768 k-points) and 30 s (1,620 k-points) on 16 vCPUs (AMD EPYC).", "r²SCAN single point (10 atoms, 384 k-points): 52 s on 4 vCPUs (AMD EPYC).", "Together these used 16 vCPU-minutes."]}}